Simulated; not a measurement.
{"formula": "Rb2SnBr6", "space_group": "Fm-3m", "property": "phonon spectrum", "method": {"name": "harmonic phonons by finite displacements in r²SCAN+rVV10", "program": "Our DFT code for the forces and phonopy 4.13 for the interpolation, with our own scripts for the force constants and sums", "known_error": "In our tests of r²SCAN, 11 of 136 crystals with a measured structure had an imaginary mode, and in 7 crystals whose lowest mode was at 20i to 73i cm⁻¹, VASP's lay within 9 cm⁻¹ of it."}, "notes": ["The LO–TO splitting is from Born charges and ε∞ found by perturbation theory in our DFT code with r²SCAN.", "The optical frequencies at Γ are without the shift of the longitudinal modes.", "The zone's boundary is listed only where a wave doubles the cell.", "A negative frequency is an imaginary one.", "The values leave out spin–orbit coupling.", "The remaining notes are on the crystal's structure and ground state.", "The gap of a halide in r²SCAN+rVV10 is typically 25 to 35% too narrow, by our tests."], "caution": "Some of these results are doubtful; see the notes after them.", "values": {"has_imaginary_modes": null, "highest_frequency_cm-1": 238, "optical_frequencies_at_gamma_cm-1": [-5, -5, -5, 50, 50, 50, 53, 53, 53, 70, 70, 70, 105, 105, 105, 114, 114, 114, 144, 144, 191, 218, 218, 218], "highest_longitudinal_frequency_at_gamma_cm-1": 237, "frequencies_at_zone_boundary_cm-1": {"X": [6, 38, 38, 41, 41, 48, 54, 54, 55, 56, 56, 66, 72, 74, 74, 95, 95, 106, 110, 111, 111, 144, 171, 185, 217, 217, 218], "L": [24, 24, 32, 32, 34, 52, 52, 52, 53, 53, 56, 62, 62, 77, 77, 100, 100, 101, 107, 107, 121, 154, 154, 186, 210, 210, 238]}, "dispersion_cm-1": {"(ζ, 0, 0)": {"ζ = 0": [-5, -5, -5, 0, 0, 0, 50, 50, 50, 53, 53, 67, 70, 70, 70, 105, 105, 105, 114, 114, 119, 144, 144, 191, 218, 218, 237], "ζ = 1/2": [3, 24, 24, 32, 32, 36, 49, 51, 51, 54, 54, 68, 71, 72, 72, 101, 101, 106, 113, 113, 115, 144, 157, 188, 217, 217, 228], "ζ = 1": [6, 38, 38, 41, 41, 48, 54, 54, 55, 56, 56, 66, 72, 74, 74, 95, 95, 106, 110, 111, 111, 144, 171, 185, 217, 217, 218]}, "(ζ, ζ, 0)": {"ζ = 0": [-5, -5, -5, 0, 0, 0, 50, 50, 50, 53, 53, 67, 70, 70, 70, 105, 105, 105, 114, 114, 119, 144, 144, 191, 218, 218, 237], "ζ = 1/2": [23, 32, 32, 34, 35, 46, 49, 52, 53, 54, 55, 64, 68, 72, 77, 100, 101, 101, 107, 112, 117, 153, 154, 186, 210, 218, 232], "ζ = 1": [6, 38, 38, 41, 41, 48, 54, 54, 55, 56, 56, 66, 72, 74, 74, 95, 95, 106, 110, 111, 111, 144, 171, 185, 217, 217, 218]}, "(ζ, ζ, ζ)": {"ζ = 0": [-5, -5, -5, 0, 0, 0, 50, 50, 50, 53, 53, 67, 70, 70, 70, 105, 105, 105, 114, 114, 119, 144, 144, 191, 218, 218, 237], "ζ = 1/4*": [17, 17, 22, 23, 23, 35, 50, 50, 51, 54, 54, 67, 67, 73, 73, 103, 103, 104, 111, 111, 120, 149, 149, 189, 214, 214, 238], "ζ = 1/2": [24, 24, 32, 32, 34, 52, 52, 52, 53, 53, 56, 62, 62, 77, 77, 100, 100, 101, 107, 107, 121, 154, 154, 186, 210, 210, 238]}}, "density_of_states": {"bin_width_cm-1": 20, "percent_of_modes": [2, 15, 24, 15, 4, 18, 0, 6, 1, 4, 7, 4], "percent_imaginary": "<0.1"}, "mean_frequency_cm-1": null, "zero_point_energy_meV_per_atom": null, "vibrational_entropy_J_per_K_mol_atoms": null, "isochoric_heat_capacity_J_per_K_mol_atoms": null}, "structure": {"cell": {"a": 10.588}, "sites": [["Rb", "8c", 0.25, 0.25, 0.25], ["Sn", "4a", 0, 0, 0], ["Br", "24e", 0.2468, 0, 0]], "relaxed_in": "r²SCAN+rVV10", "starting_structure": "a calculated one from the Materials Project"}, "measured": ["The measured standard entropy is 49.47 J/(K·mol of atoms), at 298.15 K (assessed by Parker et al., Journal of Physical and Chemical Reference Data, 1987).", "A measured entropy includes any share of the spins and of the conduction electrons, and what expansion adds, which a value at a fixed volume leaves out."], "ground_state": {"method": "r²SCAN+rVV10", "program": "our DFT code", "energy_above_hull_meV_per_atom": 0, "magnetic_order": "none"}, "notes_on_the_results": {"notes": ["The force constants are from frozen waves at 6 distinct wavevectors, on a superlattice that is at least 21 Å across. One more wave was calculated, where the interpolation was imaginary.", "It isn't settled whether any mode is imaginary. The lowest calculated mode is 5i cm⁻¹ at Γ. That mode's stiffness is within the calculation's noise of zero. It has 100% of its kinetic energy on Br. Br moves furthest.", "The sums over the modes don't count as values, since they need every mode to be real, which is in doubt. With every imaginary mode taken as a real one of the same size, the sums over the zone give a mean frequency of 94 cm⁻¹, a zero-point energy of 17.4 meV per atom, and at 298 K an entropy of 50.3 and a heat capacity of 24.4 J/(K·mol of atoms). The lowest gap in the spectrum runs from 77 to 95 cm⁻¹.", "The dispersion's lines are in the reciprocal axes of the conventional cell, and run from Γ up to the wave that doubles the primitive cell. A point with * is interpolated, which is least sure for the lowest branches, and can make a real mode imaginary. At ζ = 0 the longitudinal modes have their shift for that direction. Here the interpolation may well make the lowest modes too soft."]}, "run_times": {"this_property": ["Our DFT code, r²SCAN+rVV10 single point, 2 runs (9 atoms): 10 s (128 k-points) and 17 s (200 k-points) on 4 vCPUs (AMD EPYC).", "Our DFT code, r²SCAN+rVV10 single point, 25 runs: from 9 s (9 atoms, 128 k-points) to 1.8 min (72 atoms, 25 k-points) on 16 vCPUs (AMD EPYC), summing to 14 min.", "Our DFT code, r²SCAN DFPT permittivity and Born charges with their ground state (9 atoms, 4×4×4 k-mesh, further k-points of its own for the field's response): 22 s on 4 vCPUs (AMD EPYC).", "phonopy, phonon spectrum and thermal properties from given force constants (9 atoms): 2 s on 4 vCPUs (Intel Xeon).", "phonopy, phonon density of states from given force constants (9 atoms): 2 s on 4 vCPUs (Intel Xeon).", "phonopy, phonon dispersion from given force constants (9 atoms): 2 s on 4 vCPUs (Intel Xeon).", "Together these used 3.7 vCPU-hours."]}}